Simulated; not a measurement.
{"formula": "Cu2InGe", "space_group": "P2_1/m", "property": "electric field gradients and quadrupole couplings", "method": {"name": "r²SCAN", "program": "dft", "known_error": "In our tests on 74 crystals, 83 quadrupole couplings of various elements lay typically 10% from the measured ones, and within 25% four times in five, though small ones can be far off."}, "notes": ["The gradients are for atoms at rest. Vzz is the tensor's principal value of largest size. A coupling is the size of eQVzz/h, for the isotope's tabulated quadrupole moment Q (Stone, IAEA, INDC(NDS)-0833, 2021).", "Spin–orbit coupling is left out, which can move the gradients at and beside In. In our tests it moved some heavy elements' by next to nothing, and Bi's in Bi₂Se₃ by over half."], "caution": "Some of these results are doubtful; see the notes after them.", "values": {"sites": {"Cu": {"Vzz_1e21_V_per_m2": -3.61, "asymmetry": 0.8, "Vzz_axis": "towards a neighbouring Cu", "isotope": "63Cu", "quadrupole_coupling_size_MHz": 19.2, "highest_NQR_line_MHz": 10.6}, "In": {"Vzz_1e21_V_per_m2": -4.54, "asymmetry": 0.42, "isotope": "115In", "quadrupole_coupling_size_MHz": 84.7, "highest_NQR_line_MHz": 13.9}, "Ge": {"Vzz_1e21_V_per_m2": -8.92, "asymmetry": 0.37, "isotope": "73Ge", "quadrupole_coupling_size_MHz": 42.3, "highest_NQR_line_MHz": 6.97}}}, "structure": {"cell": {"a": 4.069, "b": 5.023, "c": 6.516, "beta": 96.67}, "sites": [["Cu", "4f", 0.2116, 0.0013, 0.2104], ["In", "2e", 0.2486, 0.25, 0.5884], ["Ge", "2e", 0.6903, 0.25, 0.1059]], "relaxed_in": "r²SCAN", "starting_structure": "a calculated one from the Alexandria database"}, "ground_state": {"method": "r²SCAN", "program": "dft", "energy_above_hull_meV_per_atom": 66, "magnetic_order": "none"}, "notes_on_the_results": {"notes": ["By Löwdin's projections, Cu's d orbitals hold 9.70 electrons, and dxy + dx²−y² − (dxz + dyz)/2 − dz² is −0.01, with z along the axis of Vzz. These counts move charge from anions to cations, so they compare only between sites with like neighbours, and to about 0.03 electron. A positive imbalance makes Vzz more positive, but uneven p orbitals, which aren't counted, often outweigh it.", "At In and Ge, a coarser mesh of k-points may change the gradient by up to a quarter, or by 0.04 × 10²¹ V/m² where it is small."]}, "run_times": {"this_property": ["r²SCAN single point with electric field gradients, 2 runs (8 atoms): 22 s (1,440 k-points) and 39 s (2,880 k-points) on 16 vCPUs (AMD EPYC).", "r²SCAN single point (8 atoms, 672 k-points): 16 s on 16 vCPUs (AMD EPYC).", "Together these used 21 vCPU-minutes."]}}